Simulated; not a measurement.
{"formula": "Ca3Pt3Ga8", "space_group": "Immm", "property": "plasma frequency and Fermi velocity", "method": {"name": "r²SCAN", "program": "The DFT code and BoltzTraP2 26.3.1", "known_error": "In our tests on 28 metals, its plasma frequencies missed the measured ones by 13% in the median and were mostly too high, most of all in the magnets Fe and FeSn, at 1.7 and 2.6 times the measured."}, "notes": ["BoltzTraP2 interpolated the bands from 2392 irreducible k-points. The sums over the Fermi surface are at 300 K, without spin–orbit coupling. The plasma frequency is Drude's, unscreened. All electrons are taken to have one mean free path λ, which isn't calculated. Correlations that make electrons heavier are left out."], "structure": {"cell": {"a": 4.243, "b": 9.863, "c": 12.497}, "sites": [["Ca", "2a", 0, 0, 0], ["Ca", "4i", 0, 0, 0.3286], ["Pt", "2d", 0.5, 0, 0.5], ["Pt", "4h", 0, 0.2407, 0.5], ["Ga", "8l", 0, 0.2845, 0.1219], ["Ga", "8l", 0, 0.3657, 0.3228]], "relaxed_in": "r²SCAN", "starting_structure": "a calculated one from the Alexandria database"}, "values": {"plasma_frequency_eV": 4.1, "rms_fermi_velocity_1e5_m_per_s": 6.17, "resistivity_times_mean_free_path_1e-16_ohm_m2": 19.2, "lowest_plasma_frequency_eV": 3.46, "highest_plasma_frequency_eV": 4.58, "resistivity_times_mean_free_path_along_best_axis_1e-16_ohm_m2": 14.5, "resistivity_times_mean_free_path_along_worst_axis_1e-16_ohm_m2": 27.8}, "ground_state": {"method": "r²SCAN", "program": "dft", "energy_above_hull_meV_per_atom": 58, "magnetic_order": "none"}, "notes_on_the_results": {"notes": ["The plasma frequency is 4.58 eV along a, 4.17 along b and 3.46 along c, with a root mean square of 4.10. On their own k-mesh, these sums have 0.31 states per eV and atom at the Fermi level.", "The resistivity times λ is 14.5 × 10⁻¹⁶ Ω m² along a, 19.6 along b and 27.8 along c, with a harmonic mean of 19.2.", "The remaining notes are on the crystal's structure and ground state.", "Another structure of this formula, one from Alexandria in space group C2/m, lies 29 meV per atom below the crystal."]}, "run_times": {"this_property": ["r²SCAN single point with band energies, 10 runs (14 atoms, 160 k-points): from 13 s (bands at 54 k-points) to 69 s (bands at 1,196 k-points) on 16 vCPUs (Intel Xeon), summing to 8.2 min.", "BoltzTraP2, band interpolation and Boltzmann transport, 5 runs (14 atoms): from 4 s (8 bands, 54 irreducible k-points) to 33 s (8 bands, 2,392 irreducible k-points) on 4 vCPUs (AMD EPYC), summing to 54 s.", "Together these used 2.2 vCPU-hours."]}}